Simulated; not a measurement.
{"formula": "Sr9Sn3O2", "space_group": "P-3m1", "property": "vacancy", "of": {"defect": "Sn vacancy", "charge": 0}, "method": {"name": "r²SCAN supercell, relaxed in a fixed cell", "program": "dft", "known_error": "In 25 pure metals the vacancy's energy was 0.3 eV from the measured one on average and up to 1.1 eV off, and five vacancies other than O's in compounds with a gap were 0.2 to 1.1 eV too low; no alloy or metallic compound was checked, and of magnetic compounds only two oxides, whose O vacancies were 0.3 and 0.9 eV too high."}, "notes": ["Only the neutral defect was calculated, though in a crystal with a gap a charged one may cost less.", "An element's sites are numbered in the order in which the structure lists them.", "The values leave out spin–orbit coupling."], "caution": "The crystal's structure or ground state is in some doubt; see the notes after the results.", "values": {"formation_energy_with_its_atom_put_in_its_element_eV": null, "element_as": null, "change_of_net_moment_muB": null}, "structure": {"cell": {"a": 7.385, "c": 9.053}, "sites": [["Sr", "3e", 0.5, 0, 0], ["Sr", "6i", 0.1709, 0.8291, 0.327], ["Sn", "1a", 0, 0, 0], ["Sn", "2d", "1/3", "2/3", 0.6682], ["O", "2d", "1/3", "2/3", 0.1629]], "relaxed_in": "r²SCAN", "starting_structure": "a calculated one from the Alexandria database"}, "ground_state": {"method": "r²SCAN", "program": "dft", "energy_above_hull_meV_per_atom": 49, "magnetic_order": "none"}, "notes_on_the_results": {"notes": ["Its energy isn't settled. The electrons or holes that it frees crowd the bands of so small a supercell, which can make its energy far too high. In a supercell of 84 atoms that repeats every 12.8 Å, the calculation gave 3.56 eV for the vacancy on Sn2, against grey Sn (space group Fd-3m). That is after 0.57 eV was taken off, by an estimate, for electrons or holes that crowd the bands. A lone vacancy's energy in this crystal may be very different, so nothing here counts as a value. A learned potential (PET-OMat) gave DFT its first guess.", "The remaining notes are on the crystal's structure and ground state.", "In r²SCAN, a gap as narrow as this crystal's is often half the real one, or less."]}, "run_times": {"this_property": ["The learned potential PET-OMat, relaxations of a supercell with a vacancy (83 atoms, 2 defect positions): 61 s on 16 vCPUs (Intel Xeon).", "r²SCAN relaxation in a fixed cell, 5 runs (3 k-points): from 39 s (84 atoms, 4 steps) to 4.5 min (83 atoms, spin-polarised, 4 steps) on 16 vCPUs (Intel Xeon), summing to 8.8 min.", "r²SCAN single point, 8 runs (83 atoms): from 27 s (3 k-points) to 3.3 min (3 k-points, spin-polarised) on 16 vCPUs, summing to 9.6 min.", "r²SCAN single point (14 atoms, 108 k-points): 34 s on 4 vCPUs (Intel Xeon Platinum 8124M).", "r²SCAN single point (14 atoms, 18 k-points): 4 s on 4 vCPUs (AMD EPYC 9R05).", "Together these used 5.2 vCPU-hours.", "Its runs, timed or not, include those on the perfect crystal, but not any shared ones behind its element's energy."]}}